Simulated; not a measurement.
{"formula": "K2Ge3Te5", "space_group": "C2/m", "property": "orbital make-up of the electronic states", "method": {"name": "r²SCAN+rVV10, with Löwdin's projections of the states", "program": "our DFT code", "known_error": "In our tests on 61 crystals, our DFT code and VASP agreed within 0.05 eV on a centre and 1 point on a share nine times in ten, but another choice of orbitals often changes a share by 10 to 60% of itself, and typically moves a centre by 0.1 eV, or by 0.3 for an early metal's d and 0.7 for a metal's p."}, "notes": ["Our DFT code projects the states on free atoms' orbitals, made orthogonal by Löwdin's method, and our own script averages over energy, so counts and shares are approximate.", "A shell's centre is the mean energy of the middle 80% of its filled states, over all its element's atoms, and its marks are the means around their 10% and 90% points. Its count includes its share of the bonds, so a formally empty shell has one too.", "Energies are from the valence-band top, and states are counted down to −17 eV. A shell may have gaps between its marks, so its centre is a mean and needn't be a level. Weight in a distant band can pull a mark far out, and the centre too.", "The shares of the highest filled and the lowest empty state are means over any states that are degenerate with them. Those within 0.3 eV can differ, since a flatter band nearby can outweigh that state.", "The rest of the states lies in shells that aren't named, such as most elements' outer s, or in no orbital, as between the atoms. Most metals' empty p shells aren't projected on, so their neighbours' counts and shares take in part of that weight.", "These states are calculated without spin–orbit coupling, which would split Te 5p."], "caution": "The crystal's structure or ground state is in some doubt; see the notes after the results.", "structure": {"cell": {"a": 16.181, "b": 4.276, "c": 11.23, "beta": 121.2}, "sites": [["K", "4i", 0.1748, 0, 0.748], ["Ge", "2a", 0, 0, 0], ["Ge", "4i", 0.4415, 0, 0.688], ["Te", "2d", 0, 0.5, 0.5], ["Te", "4i", 0.1598, 0, 0.2975], ["Te", "4i", 0.4, 0, 0.0616]], "relaxed_in": "r²SCAN+rVV10", "starting_structure": "a calculated one from the Alexandria database"}, "values": {"filled_shells": {"K 3p": {"electrons_per_atom": 6.0, "centre_eV": -14.33, "lower_mark_eV": -14.4, "upper_mark_eV": -14.3}, "Ge 4s": {"electrons_per_atom": 1.7, "centre_eV": -7.71, "lower_mark_eV": -12.1, "upper_mark_eV": -1.1}, "Ge 4p": {"electrons_per_atom": 2.2, "centre_eV": null, "lower_mark_eV": null, "upper_mark_eV": -1.5}, "Te 5s": {"electrons_per_atom": 1.8, "centre_eV": -10.89, "lower_mark_eV": -12.4, "upper_mark_eV": -6.6}, "Te 5p": {"electrons_per_atom": 4.4, "centre_eV": -2.3, "lower_mark_eV": -5.5, "upper_mark_eV": -0.7}}, "shares_within_0.3_eV_of_the_valence_band_top_percent": {"Te 5p": 68, "Ge 4s": 16, "Ge 4p": 10, "Te 5s": 2, "the rest": 3}, "shares_within_0.3_eV_of_the_conduction_band_bottom_percent": {"Te 5p": 53, "Ge 4s": 19, "Ge 4p": 19, "Te 5s": 4, "the rest": 5}, "shares_of_the_highest_filled_state_percent": {"Te 5p": 71, "Ge 4s": 15, "Ge 4p": 9, "Te 5s": 2, "the rest": 3}, "shares_of_the_lowest_empty_state_percent": {"Te 5p": 49, "Ge 4s": 19, "Ge 4p": 19, "Te 5s": 6, "the rest": 7}}, "ground_state": {"method": "r²SCAN+rVV10", "program": "our DFT code", "energy_above_hull_meV_per_atom": 45, "magnetic_order": "none"}, "notes_on_the_results": {"notes": ["Part of Ge 4p lies far down, among the s bands, which pull its lower mark down to −11.0 eV, and can pull its centre too, which comes out at −4.08 eV, so neither is given as a value.", "The highest energy at which K 3p holds most of the states is −14.26 eV, and the next band begins 1.30 eV above that.", "The remaining notes are on the crystal's structure and ground state.", "In r²SCAN+rVV10, a gap as narrow as this crystal's is often half the real one, or less."]}, "run_times": {"this_property": ["Our DFT code, r²SCAN+rVV10 single point with density of states (10 atoms, 8×8×8 k-mesh, 14×14×14 k-mesh for the density of states): 5.0 min on 16 vCPUs (Intel Xeon)."]}}